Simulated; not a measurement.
{"material": "HfRh on InP(001)", "family": "metallic compounds on III–V and II–VI semiconductors", "design": {"semiconductor": "InP", "face": "(001)", "contact": "HfRh"}, "name": "HfRh on InP(001)", "semiconductor": "InP", "semiconductor_face": "(001)", "contact": "HfRh", "contact_structure": "relaxed from COD 1522742", "contact_space_group": "Pm-3m", "spin": "none, so any magnetic order is left out", "terminating_element": null, "segregated_element": null, "method": "Periodic cells of alternating semiconductor and contact, each with two interfaces and its own orientation of the contact, which takes the strain. The learned potential PET-MAD chose each cell's endings and arrangement. Our DFT code then relaxed all but the semiconductor's middle in r²SCAN (PAW, 480 eV). A barrier joins r²SCAN's Fermi level to the bulk's HSE06 band edges through the electrostatic potential in that middle, with spin–orbit coupling in the valence edge. It and the interface energy are means of the cell's two interfaces. The interface energy is against the bulk semiconductor and the strained contact, whose strain energy is the learned potential's, at the chemical potentials given, which are in the middle of any range that is left free, and against the pure element for any added atoms. That with no reservoir has each cell at the potentials that favour it least, of those that the two crystals allow. A relaxation has settled once its forces are under 0.12 eV/Å and the next step promises under 0.03 eV, or once they are under 0.35 eV/Å and two steps have gained under 0.03 eV.", "check_against_measurements": {"summary": "This method failed its comparison with measurements on such contacts. Against 47 published barriers of cleanly laid contacts on III–V crystals, nearly all pure metals and two on an antimony-covered face, it was 0.30 eV off (root mean square), and 0.19 eV too low on average. The difference between two contacts on one crystal was 0.22 eV off, which is worse than the 0.17 eV of predicting none, though the difference between two semiconductors under one metal did beat that. These compounds, the ordered alloys and interface energies are unchecked. So these values are this method's, and aren't known to be a real contact's.", "properties": {}}, "notes": ["every interface is clean and at 0 K; the search lets the outer 3 to 4 Å of each crystal mix, which for a reactive metal can take up most or all of the contact, as that may be only 11 Å thick", "the search is short and can miss the lowest arrangement, and the barriers have no image lowering or band bending", "the k-mesh is shifted to leave out the zone's centre, so states at a band's very edge aren't sampled; a negative barrier means that the Fermi level lies in the band, and its size is rough", "VASP supplied the band edges' small steps from the k-mesh to the true extrema, and the spin–orbit shift"], "caution": "Some of these results are doubtful; see the notes after them.", "electron_barrier_eV": 0.29, "hole_barrier_eV": 1.05, "hse06_band_gap_eV": 1.34, "interface_energy_J_per_m2": 0.15, "interface_energy_with_no_reservoir_J_per_m2": 0.58, "values_are": "means over the cells", "cells_without_a_result": 0, "barrier_standard_error_eV": 0.09, "barrier_standard_error_is": "from the difference between a cell's two interfaces", "chemical_potentials_against_the_elements_eV": {"In": -0.38, "P": -0.38, "Hf": -0.87, "Rh": -0.87}, "cells": [{"contact_face": "(100)", "contact_strains_percent": [1.4, 1.4], "area_angstrom2": 87.1, "formula": "Hf32In40P46Rh37", "electron_barrier_eV": 0.37, "hole_barrier_eV": 0.97, "interface_energy_J_per_m2": 0.14, "rough_electron_barriers_at_the_semiconductors_upper_and_lower_faces_from_the_field_in_its_middle_eV": [0.56, 0.17], "k_mesh": [4, 4, 1], "largest_force_eV_per_angstrom": 0.066, "relaxation_settled": true, "thickest_mixed_layer_angstrom": 2.7, "contact_atoms": 69, "contact_atoms_over_3.6_angstrom_from_the_semiconductors": 33, "structure_from_the_learned_potential": {"lattice_angstrom": [[4.174, 8.349, 0.0], [-8.349, 4.174, 0.0], [-3.936, -0.508, 38.099]], "species": ["Rh", "Rh", "Rh", "Rh", "Rh", "Rh", "Rh", "Rh", "Hf", "Hf", "Hf", "Hf", "Hf", "Hf", "Hf", "Hf", "Rh", "Rh", "Rh", "Rh", "Rh", "Rh", "Rh", "Rh", "P", "P", "P", "P", "In", "In", "P", "In", "Hf", "In", "In", "P", "P", "P", "P", "P", "In", "In", "In", "In", "In", "P", "P", "P", "P", "P", "In", "In", "In", "In", "In", "P", "P", "P", "P", "P", "In", "In", "In", "In", "In", "P", "P", "P", "P", "P", "In", "In", "In", "In", "In", "P", "P", "P", "P", "P", "In", "In", "In", "In", "In", "P", "P", "P", "P", "P", "In", "In", "In", "In", "In", "P", "P", "P", "P", "P", "In", "In", "In", "In", "In", "P", "P", "P", "Rh", "Rh", "Rh", "Rh", "P", "Rh", "P", "Hf", "Hf", "Hf", "Hf", "Hf", "Hf", "Hf", "P", "Rh", "Rh", "Rh", "Rh", "Rh", "Rh", "Rh", "Rh", "Hf", "Hf", "Hf", "Hf", "Hf", "Hf", "Hf", "Hf", "Rh", "Rh", "Rh", "Rh", "Rh", "Rh", "Rh", "Rh", "Hf", "Hf", "Hf", "Hf", "Hf", "Hf", "Hf", "Hf"], "cartesian_positions_angstrom": [[2.122, 4.343, -16.082], [1.181, 7.563, -16.022], [-3.132, 9.565, -15.992], [-1.43, 3.494, -15.905], [-5.366, 5.493, -15.962], [-8.332, 4.272, -16.01], [-4.238, 2.394, -15.924], [-2.362, 6.503, -15.944], [-0.161, 5.529, -14.637], [0.766, 2.399, -14.612], [-0.981, 8.588, -14.494], [-6.312, 3.41, -14.351], [3.076, 6.387, -14.307], [-4.29, 7.538, -14.306], [-2.026, 1.207, -14.152], [-3.359, 4.475, -14.127], [1.626, 4.436, -13.063], [-2.867, 9.61, -12.972], [0.93, 7.376, -12.985], [-1.163, 3.692, -12.925], [-4.051, 2.184, -12.904], [-5.948, 5.665, -12.803], [-1.952, 6.61, -12.87], [-4.122, 12.194, -12.664], [-0.008, 1.857, -12.006], [-4.74, 8.717, -11.901], [-4.096, 6.572, -11.748], [-0.134, 5.486, -11.725], [-0.884, 8.682, -11.23], [-5.57, 3.499, -11.187], [-3.811, 10.597, -10.962], [-2.39, 2.142, -10.669], [2.036, 6.318, -10.62], [-6.53, 6.446, -10.128], [-2.194, 6.044, -9.992], [2.021, 8.378, -9.033], [-1.982, 8.313, -8.896], [1.99, 4.417, -8.839], [-6.22, 4.28, -8.826], [-2.158, 3.903, -8.767], [0.056, 8.324, -7.382], [-4.207, 4.18, -7.279], [-4.187, 8.407, -7.465], [-0.084, -0.023, -7.5], [-0.043, 4.142, -7.309], [-4.182, 2.055, -5.889], [-4.163, 6.327, -5.925], [-4.171, 10.46, -5.948], [0.004, 2.021, -5.922], [-0.001, 6.253, -5.891], [2.087, 6.262, -4.428], [-2.087, 2.087, -4.428], [-2.087, 6.262, -4.428], [-2.087, 10.436, -4.428], [-6.262, 6.262, -4.428], [2.087, 8.349, -2.952], [-2.087, 4.174, -2.952], [-2.087, 8.349, -2.952], [-6.262, 4.174, -2.952], [2.087, 4.174, -2.952], [-4.174, 8.349, -1.476], [0.0, 0.0, -1.476], [0.0, 4.174, -1.476], [0.0, 8.349, -1.476], [-4.174, 4.174, -1.476], [-4.174, 10.436, 0.0], [0.0, 2.087, 0.0], [0.0, 6.262, 0.0], [-4.174, 2.087, 0.0], [-4.174, 6.262, 0.0], [-2.087, 6.262, 1.476], [-2.087, 10.436, 1.476], [-6.262, 6.262, 1.476], [2.087, 6.262, 1.476], [-2.087, 2.087, 1.476], [-2.087, 8.349, 2.952], [-6.262, 4.174, 2.952], [2.087, 4.174, 2.952], [2.087, 8.349, 2.952], [-2.087, 4.174, 2.952], [0.0, 4.174, 4.428], [0.0, 8.349, 4.428], [-4.174, 4.174, 4.428], [-4.174, 8.349, 4.428], [0.0, 0.0, 4.428], [-0.024, 6.268, 5.91], [-4.147, 2.079, 5.927], [-4.105, 6.249, 5.911], [-4.207, 10.449, 5.881], [-0.05, 2.088, 5.89], [-6.264, 6.195, 7.262], [2.06, 6.393, 7.374], [-2.078, 2.118, 7.473], [-2.046, 6.238, 7.482], [-2.119, 10.374, 7.333], [-6.212, 8.351, 8.602], [-6.239, 4.119, 8.735], [-2.104, 8.352, 8.928], [1.971, 8.408, 9.004], [-2.095, 4.183, 9.065], [-4.152, 12.42, 10.248], [0.205, 4.108, 10.22], [-4.289, 7.988, 10.233], [-0.181, 9.154, 10.5], [-4.328, 4.134, 10.523], [0.949, 1.955, 11.531], [-3.546, 10.698, 12.12], [1.05, 5.664, 12.142], [-5.183, 6.052, 12.276], [-5.153, 2.627, 12.668], [-4.858, 8.768, 12.674], [0.171, 7.986, 12.823], [-3.255, 6.992, 13.27], [-0.748, 1.336, 13.049], [-1.551, 3.576, 13.535], [1.124, 3.467, 13.711], [2.656, 7.189, 13.624], [-7.007, 4.227, 13.959], [-2.288, 9.205, 14.057], [-3.877, 4.633, 14.018], [-0.864, 5.992, 14.038], [-3.169, 1.601, 14.148], [-5.338, 9.22, 14.96], [-5.03, 2.808, 15.754], [-3.695, 10.636, 15.848], [-0.086, 8.049, 15.815], [-2.932, 6.771, 15.844], [0.843, 5.065, 15.911], [-1.888, 3.792, 15.932], [-0.826, 0.819, 15.832], [-5.889, 5.775, 15.851], [-1.979, 9.145, 17.33], [-0.973, 6.003, 17.429], [2.272, 7.016, 17.114], [-4.982, 8.03, 17.144], [-3.941, 4.826, 17.377], [-2.95, 1.71, 17.289], [0.268, 2.852, 17.216], [-7.055, 4.057, 17.441], [-5.098, 2.714, 18.963], [0.16, 8.017, 18.93], [-0.962, 0.672, 18.915], [-4.05, 10.188, 18.933], [-2.962, 7.145, 18.964], [-1.787, 3.75, 18.926], [1.285, 4.958, 18.924], [-5.94, 6.162, 18.969], [-1.878, 9.15, 20.655], [-0.854, 5.934, 20.545], [2.258, 6.996, 20.47], [-4.99, 8.087, 20.478], [-4.006, 4.908, 20.445], [-2.969, 1.8, 20.438], [0.218, 2.823, 20.47], [-7.2, 3.924, 20.589]]}, "structure_relaxed_in_r2scan": {"lattice_angstrom": [[4.174, 8.349, 0.0], [-8.349, 4.174, 0.0], [-3.957, -0.505, 38.114]], "species": ["Rh", "Rh", "Rh", "Rh", "Rh", "Rh", "Rh", "Rh", "Hf", "Hf", "Hf", "Hf", "Hf", "Hf", "Hf", "Hf", "Rh", "Rh", "Rh", "Rh", "Rh", "Rh", "Rh", "Rh", "P", "P", "P", "P", "In", "In", "P", "In", "Hf", "In", "In", "P", "P", "P", "P", "P", "In", "In", "In", "In", "In", "P", "P", "P", "P", "P", "In", "In", "In", "In", "In", "P", "P", "P", "P", "P", "In", "In", "In", "In", "In", "P", "P", "P", "P", "P", "In", "In", "In", "In", "In", "P", "P", "P", "P", "P", "In", "In", "In", "In", "In", "P", "P", "P", "P", "P", "In", "In", "In", "In", "In", "P", "P", "P", "P", "P", "In", "In", "In", "In", "In", "P", "P", "P", "Rh", "Rh", "Rh", "Rh", "P", "Rh", "P", "Hf", "Hf", "Hf", "Hf", "Hf", "Hf", "Hf", "P", "Rh", "Rh", "Rh", "Rh", "Rh", "Rh", "Rh", "Rh", "Hf", "Hf", "Hf", "Hf", "Hf", "Hf", "Hf", "Hf", "Rh", "Rh", "Rh", "Rh", "Rh", "Rh", "Rh", "Rh", "Hf", "Hf", "Hf", "Hf", "Hf", "Hf", "Hf", "Hf"], "cartesian_positions_angstrom": [[2.093, 4.36, -16.09], [1.207, 7.58, -16.046], [-3.15, 9.553, -15.973], [-1.496, 3.51, -15.91], [-5.401, 5.441, -15.991], [-8.3, 4.288, -16.059], [-4.284, 2.324, -15.972], [-2.478, 6.466, -15.924], [-0.218, 5.526, -14.615], [0.698, 2.397, -14.638], [-1.025, 8.527, -14.483], [-6.354, 3.409, -14.356], [3.076, 6.403, -14.307], [-4.344, 7.512, -14.328], [-2.052, 1.187, -14.142], [-3.407, 4.478, -14.122], [1.637, 4.448, -13.092], [-2.839, 9.607, -12.94], [0.896, 7.362, -13.019], [-1.181, 3.685, -12.925], [-4.118, 2.195, -12.954], [-6.035, 5.752, -12.712], [-1.942, 6.529, -12.753], [-4.126, 12.145, -12.572], [-0.034, 1.832, -12.011], [-4.737, 8.739, -11.919], [-4.113, 6.628, -11.774], [-0.12, 5.423, -11.703], [-0.857, 8.67, -11.232], [-5.639, 3.519, -11.243], [-3.827, 10.515, -10.884], [-2.428, 2.181, -10.704], [2.002, 6.38, -10.642], [-6.554, 6.444, -10.101], [-2.187, 6.079, -9.975], [2.004, 8.41, -9.028], [-1.974, 8.346, -8.874], [2.0, 4.434, -8.86], [-6.224, 4.264, -8.837], [-2.165, 3.926, -8.771], [0.053, 8.324, -7.366], [-4.207, 4.181, -7.28], [-4.186, 8.411, -7.466], [-0.091, -0.037, -7.505], [-0.037, 4.15, -7.323], [-4.18, 2.061, -5.878], [-4.166, 6.33, -5.924], [-4.175, 10.458, -5.937], [0.005, 2.023, -5.93], [0.0, 6.252, -5.884], [2.087, 6.262, -4.428], [-2.087, 2.087, -4.428], [-2.087, 6.262, -4.428], [-2.087, 10.436, -4.428], [-6.262, 6.262, -4.428], [2.087, 8.349, -2.952], [-2.087, 4.174, -2.952], [-2.087, 8.349, -2.952], [-6.262, 4.174, -2.952], [2.087, 4.174, -2.952], [-4.174, 8.349, -1.476], [0.0, 0.0, -1.476], [0.0, 4.174, -1.476], [0.0, 8.349, -1.476], [-4.174, 4.174, -1.476], [-4.174, 10.436, 0.0], [0.0, 2.087, 0.0], [0.0, 6.262, 0.0], [-4.174, 2.087, 0.0], [-4.174, 6.262, 0.0], [-2.087, 6.262, 1.476], [-2.087, 10.436, 1.476], [-6.262, 6.262, 1.476], [2.087, 6.262, 1.476], [-2.087, 2.087, 1.476], [-2.087, 8.349, 2.952], [-6.262, 4.174, 2.952], [2.087, 4.174, 2.952], [2.087, 8.349, 2.952], [-2.087, 4.174, 2.952], [0.0, 4.174, 4.428], [0.0, 8.349, 4.428], [-4.174, 4.174, 4.428], [-4.174, 8.349, 4.428], [0.0, 0.0, 4.428], [-0.016, 6.266, 5.908], [-4.14, 2.074, 5.923], [-4.101, 6.253, 5.904], [-4.196, 10.446, 5.881], [-0.043, 2.091, 5.889], [-6.257, 6.219, 7.262], [2.07, 6.377, 7.37], [-2.067, 2.122, 7.474], [-2.041, 6.238, 7.477], [-2.108, 10.345, 7.332], [-6.199, 8.354, 8.638], [-6.199, 4.117, 8.697], [-2.12, 8.338, 8.945], [2.002, 8.396, 8.98], [-2.104, 4.191, 9.062], [-4.095, 12.406, 10.191], [0.193, 4.123, 10.224], [-4.296, 7.937, 10.3], [-0.142, 9.064, 10.475], [-4.338, 4.25, 10.517], [0.838, 1.948, 11.551], [-3.595, 10.707, 12.143], [1.027, 5.719, 12.143], [-5.268, 6.071, 12.342], [-5.081, 2.672, 12.622], [-4.908, 8.778, 12.718], [0.087, 8.061, 12.856], [-3.325, 7.036, 13.34], [-0.712, 1.39, 13.265], [-1.567, 3.643, 13.621], [1.092, 3.489, 13.722], [2.594, 7.224, 13.654], [-7.02, 4.198, 13.968], [-2.237, 9.236, 13.994], [-3.901, 4.641, 14.003], [-0.898, 6.038, 14.064], [-3.169, 1.656, 14.147], [-5.387, 9.294, 15.005], [-5.016, 2.858, 15.797], [-3.629, 10.558, 15.847], [0.007, 8.055, 15.836], [-2.968, 6.916, 15.891], [0.813, 4.979, 15.96], [-1.911, 3.806, 16.001], [-0.948, 0.788, 15.947], [-5.981, 5.852, 15.86], [-1.968, 9.136, 17.348], [-0.983, 6.016, 17.41], [2.245, 7.002, 17.134], [-5.023, 8.037, 17.189], [-3.983, 4.89, 17.323], [-3.012, 1.734, 17.327], [0.206, 2.816, 17.268], [-7.109, 4.055, 17.401], [-5.119, 2.869, 19.002], [0.139, 8.006, 18.934], [-1.014, 0.718, 18.975], [-4.02, 10.152, 18.978], [-2.946, 7.068, 18.986], [-1.927, 3.845, 18.978], [1.242, 4.893, 18.975], [-5.93, 6.055, 18.966], [-1.889, 9.172, 20.675], [-0.842, 5.933, 20.565], [2.246, 6.964, 20.47], [-5.006, 8.046, 20.508], [-4.02, 4.92, 20.507], [-3.02, 1.791, 20.471], [0.161, 2.819, 20.491], [-7.255, 3.934, 20.574]]}}, {"contact_face": "(110)", "contact_strains_percent": [1.4, -4.4], "area_angstrom2": 87.1, "formula": "Hf35In40P44Rh36", "electron_barrier_eV": 0.21, "hole_barrier_eV": 1.13, "interface_energy_J_per_m2": 0.21, "rough_electron_barriers_at_the_semiconductors_upper_and_lower_faces_from_the_field_in_its_middle_eV": [0.03, 0.39], "k_mesh": [4, 4, 1], "largest_force_eV_per_angstrom": 0.057, "relaxation_settled": true, "thickest_mixed_layer_angstrom": 3.4, "contact_atoms": 71, "contact_atoms_over_3.6_angstrom_from_the_semiconductors": 37, "structure_from_the_learned_potential": {"lattice_angstrom": [[4.174, 8.349, 0.0], [-8.349, 4.174, 0.0], [1.124, -3.347, 38.529]], "species": ["Hf", "Hf", "Hf", "Hf", "Hf", "Rh", "Hf", "Rh", "Rh", "Rh", "Rh", "Rh", "Rh", "Rh", "Rh", "Rh", "Rh", "Rh", "Hf", "Hf", "Hf", "Hf", "Hf", "Hf", "P", "P", "P", "P", "In", "In", "In", "In", "In", "P", "P", "P", "P", "P", "In", "In", "In", "In", "In", "P", "P", "P", "P", "P", "In", "In", "In", "In", "In", "P", "P", "P", "P", "P", "In", "In", "In", "In", "In", "P", "P", "P", "P", "P", "In", "In", "In", "In", "In", "P", "P", "P", "P", "P", "In", "In", "In", "In", "In", "P", "P", "P", "P", "P", "In", "In", "In", "In", "In", "P", "P", "P", "P", "P", "In", "In", "In", "In", "Hf", "In", "P", "P", "Rh", "Hf", "Rh", "Hf", "Rh", "Hf", "Rh", "P", "Hf", "Rh", "Rh", "P", "P", "Hf", "Rh", "Rh", "Hf", "Rh", "Hf", "Hf", "Hf", "Hf", "Rh", "Rh", "Rh", "Rh", "Rh", "Rh", "Rh", "Rh", "Rh", "Hf", "Hf", "Hf", "Hf", "Hf", "Hf", "Rh", "Rh", "Rh", "Rh", "Rh", "Rh", "Hf", "Hf", "Hf", "Hf", "Hf", "Hf"], "cartesian_positions_angstrom": [[-2.589, 7.227, -15.959], [-4.673, 3.008, -15.87], [0.221, 5.807, -15.846], [-5.351, 8.576, -15.852], [-7.423, 4.407, -15.831], [-2.202, 4.41, -15.914], [-1.846, 1.625, -15.756], [-4.988, 5.815, -15.83], [-2.941, 9.952, -15.713], [-0.113, 8.623, -15.696], [2.662, 7.203, -15.711], [0.568, 3.016, -15.773], [-1.219, 6.576, -13.83], [-6.048, 3.714, -13.767], [1.661, 5.084, -13.75], [-3.901, 8.009, -13.693], [-3.18, 2.557, -13.69], [-0.524, 0.72, -13.636], [-3.578, 5.123, -13.574], [-1.548, 9.292, -13.425], [-6.35, 6.476, -13.351], [-0.75, 3.788, -13.308], [-4.297, 10.654, -13.267], [1.228, 7.826, -13.17], [-0.047, 5.855, -11.823], [0.258, 9.821, -11.715], [-4.299, 6.69, -11.689], [0.019, 1.95, -11.674], [-2.437, 10.487, -10.669], [2.475, 6.265, -10.586], [-2.086, 6.32, -10.291], [-2.032, 2.01, -10.084], [-6.284, 6.282, -10.068], [-2.093, 8.474, -8.942], [-6.249, 4.053, -8.899], [2.074, 4.317, -8.867], [-2.128, 4.2, -8.831], [2.126, 8.197, -8.801], [-0.024, 8.351, -7.418], [-4.206, 4.14, -7.351], [-4.158, 8.356, -7.412], [0.031, -0.033, -7.35], [-0.003, 4.227, -7.371], [-4.172, 2.06, -5.9], [-4.182, 6.262, -5.928], [-4.161, 10.409, -5.888], [0.012, 2.1, -5.931], [-0.015, 6.292, -5.899], [2.087, 6.262, -4.428], [-2.087, 2.087, -4.428], [-2.087, 6.262, -4.428], [-2.087, 10.436, -4.428], [-6.262, 6.262, -4.428], [2.087, 8.349, -2.952], [-2.087, 4.174, -2.952], [-2.087, 8.349, -2.952], [-6.262, 4.174, -2.952], [2.087, 4.174, -2.952], [-4.174, 8.349, -1.476], [0.0, 0.0, -1.476], [0.0, 4.174, -1.476], [0.0, 8.349, -1.476], [-4.174, 4.174, -1.476], [-4.174, 10.436, 0.0], [0.0, 2.087, 0.0], [0.0, 6.262, 0.0], [-4.174, 2.087, 0.0], [-4.174, 6.262, 0.0], [-2.087, 6.262, 1.476], [-2.087, 10.436, 1.476], [-6.262, 6.262, 1.476], [2.087, 6.262, 1.476], [-2.087, 2.087, 1.476], [-2.087, 8.349, 2.952], [-6.262, 4.174, 2.952], [2.087, 4.174, 2.952], [2.087, 8.349, 2.952], [-2.087, 4.174, 2.952], [0.0, 4.174, 4.428], [0.0, 8.349, 4.428], [-4.174, 4.174, 4.428], [-4.174, 8.349, 4.428], [0.0, 0.0, 4.428], [-0.075, 6.243, 5.963], [-4.131, 2.09, 5.877], [-4.118, 6.272, 5.91], [-4.193, 10.436, 5.936], [-0.02, 2.086, 5.905], [-6.247, 6.281, 7.256], [2.033, 6.268, 7.378], [-2.09, 2.049, 7.409], [-2.131, 6.279, 7.55], [-2.034, 10.407, 7.31], [2.076, 8.303, 8.877], [-2.127, 8.48, 8.932], [-2.178, 4.086, 8.929], [-6.076, 4.196, 8.853], [-6.265, 8.302, 8.992], [-4.113, 12.284, 10.29], [-0.016, 8.542, 10.447], [-0.159, 3.716, 10.428], [-4.089, 9.172, 10.533], [-5.928, 6.187, 10.462], [-3.97, 3.641, 10.802], [-3.707, 6.646, 11.536], [-0.295, 5.958, 11.981], [0.555, 1.589, 12.229], [-4.913, 11.022, 13.011], [-6.509, 3.286, 13.039], [0.141, 8.164, 13.345], [-2.257, 6.127, 13.305], [-1.086, 3.683, 13.348], [-4.358, 8.334, 13.328], [-1.662, 0.961, 13.241], [-4.89, 5.312, 13.388], [-3.539, 2.708, 13.305], [1.314, 5.482, 13.634], [-2.157, 9.329, 13.595], [-6.725, 7.25, 13.734], [-7.873, 4.881, 15.026], [-3.621, 10.357, 15.34], [2.196, 7.563, 15.486], [-3.082, 7.369, 15.529], [-2.911, 4.566, 15.612], [-0.328, 5.981, 15.654], [-5.272, 3.038, 15.452], [-5.772, 8.898, 15.822], [-2.45, 1.847, 15.626], [0.064, 3.348, 15.859], [-0.682, 8.68, 15.943], [-5.551, 6.125, 15.884], [1.017, 5.207, 18.142], [-0.995, 1.102, 17.73], [-1.775, 6.644, 17.993], [-3.894, 2.473, 17.92], [-4.562, 7.984, 18.151], [-6.696, 3.858, 17.56], [-1.441, 3.872, 17.983], [0.756, 7.999, 17.993], [-4.227, 5.204, 17.958], [-2.214, 9.447, 17.967], [-6.988, 6.584, 18.077], [-4.844, 10.937, 17.911], [-0.082, 3.075, 20.33], [2.026, 7.239, 20.418], [-2.885, 4.458, 20.245], [-0.731, 8.77, 20.21], [-5.588, 5.96, 20.409], [-3.58, 10.02, 20.386], [-2.486, 1.714, 20.269], [-0.408, 5.945, 20.362], [-5.332, 3.156, 20.274], [-3.142, 7.3, 20.393], [-8.059, 4.478, 20.292], [-5.964, 8.715, 20.431]]}, "structure_relaxed_in_r2scan": {"lattice_angstrom": [[4.174, 8.349, 0.0], [-8.349, 4.174, 0.0], [1.022, -3.551, 38.568]], "species": ["Hf", "Hf", "Hf", "Hf", "Hf", "Rh", "Hf", "Rh", "Rh", "Rh", "Rh", "Rh", "Rh", "Rh", "Rh", "Rh", "Rh", "Rh", "Hf", "Hf", "Hf", "Hf", "Hf", "Hf", "P", "P", "P", "P", "In", "In", "In", "In", "In", "P", "P", "P", "P", "P", "In", "In", "In", "In", "In", "P", "P", "P", "P", "P", "In", "In", "In", "In", "In", "P", "P", "P", "P", "P", "In", "In", "In", "In", "In", "P", "P", "P", "P", "P", "In", "In", "In", "In", "In", "P", "P", "P", "P", "P", "In", "In", "In", "In", "In", "P", "P", "P", "P", "P", "In", "In", "In", "In", "In", "P", "P", "P", "P", "P", "In", "In", "In", "In", "Hf", "In", "P", "P", "Rh", "Hf", "Rh", "Hf", "Rh", "Hf", "Rh", "P", "Hf", "Rh", "Rh", "P", "P", "Hf", "Rh", "Rh", "Hf", "Rh", "Hf", "Hf", "Hf", "Hf", "Rh", "Rh", "Rh", "Rh", "Rh", "Rh", "Rh", "Rh", "Rh", "Hf", "Hf", "Hf", "Hf", "Hf", "Hf", "Rh", "Rh", "Rh", "Rh", "Rh", "Rh", "Hf", "Hf", "Hf", "Hf", "Hf", "Hf"], "cartesian_positions_angstrom": [[-2.596, 7.23, -15.941], [-4.673, 3.033, -15.914], [0.229, 5.805, -15.914], [-5.343, 8.595, -15.844], [-7.413, 4.402, -15.861], [-2.205, 4.414, -15.92], [-1.837, 1.647, -15.767], [-4.991, 5.818, -15.877], [-2.955, 9.915, -15.758], [-0.137, 8.584, -15.767], [2.673, 7.215, -15.747], [0.565, 2.99, -15.81], [-1.18, 6.482, -13.848], [-6.033, 3.719, -13.812], [1.584, 5.099, -13.788], [-3.892, 8.052, -13.678], [-3.199, 2.579, -13.732], [-0.52, 0.704, -13.677], [-3.596, 5.116, -13.589], [-1.536, 9.277, -13.46], [-6.374, 6.47, -13.363], [-0.759, 3.772, -13.339], [-4.28, 10.659, -13.236], [1.242, 7.815, -13.193], [-0.054, 5.846, -11.815], [0.267, 9.812, -11.743], [-4.316, 6.718, -11.729], [0.007, 1.92, -11.709], [-2.389, 10.479, -10.691], [2.463, 6.31, -10.589], [-2.088, 6.31, -10.293], [-2.043, 2.0, -10.083], [-6.294, 6.296, -10.087], [-2.094, 8.467, -8.931], [-6.242, 4.063, -8.91], [2.07, 4.328, -8.875], [-2.128, 4.193, -8.822], [2.124, 8.207, -8.768], [-0.03, 8.348, -7.411], [-4.21, 4.14, -7.353], [-4.162, 8.349, -7.419], [0.045, -0.029, -7.352], [0.0, 4.223, -7.375], [-4.177, 2.063, -5.89], [-4.182, 6.263, -5.919], [-4.162, 10.408, -5.884], [0.012, 2.099, -5.92], [-0.014, 6.286, -5.889], [2.087, 6.262, -4.428], [-2.087, 2.087, -4.428], [-2.087, 6.262, -4.428], [-2.087, 10.436, -4.428], [-6.262, 6.262, -4.428], [2.087, 8.349, -2.952], [-2.087, 4.174, -2.952], [-2.087, 8.349, -2.952], [-6.262, 4.174, -2.952], [2.087, 4.174, -2.952], [-4.174, 8.349, -1.476], [0.0, 0.0, -1.476], [0.0, 4.174, -1.476], [0.0, 8.349, -1.476], [-4.174, 4.174, -1.476], [-4.174, 10.436, 0.0], [0.0, 2.087, 0.0], [0.0, 6.262, 0.0], [-4.174, 2.087, 0.0], [-4.174, 6.262, 0.0], [-2.087, 6.262, 1.476], [-2.087, 10.436, 1.476], [-6.262, 6.262, 1.476], [2.087, 6.262, 1.476], [-2.087, 2.087, 1.476], [-2.087, 8.349, 2.952], [-6.262, 4.174, 2.952], [2.087, 4.174, 2.952], [2.087, 8.349, 2.952], [-2.087, 4.174, 2.952], [0.0, 4.174, 4.428], [0.0, 8.349, 4.428], [-4.174, 4.174, 4.428], [-4.174, 8.349, 4.428], [0.0, 0.0, 4.428], [-0.089, 6.238, 5.96], [-4.134, 2.09, 5.871], [-4.124, 6.262, 5.895], [-4.194, 10.432, 5.92], [-0.038, 2.088, 5.904], [-6.247, 6.268, 7.241], [2.03, 6.26, 7.369], [-2.103, 2.05, 7.428], [-2.159, 6.225, 7.566], [-2.041, 10.379, 7.303], [2.077, 8.29, 8.855], [-2.157, 8.436, 8.903], [-2.244, 4.053, 8.996], [-6.085, 4.185, 8.835], [-6.269, 8.28, 8.968], [-4.122, 12.348, 10.299], [-0.036, 8.497, 10.377], [-0.138, 3.749, 10.412], [-4.112, 9.198, 10.507], [-5.917, 6.158, 10.433], [-4.085, 3.45, 10.861], [-3.723, 6.694, 11.546], [-0.268, 5.98, 12.041], [0.605, 1.652, 12.24], [-4.847, 11.063, 13.01], [-6.434, 3.339, 12.954], [0.189, 8.277, 13.263], [-2.303, 6.046, 13.329], [-0.905, 3.704, 13.356], [-4.289, 8.373, 13.265], [-1.625, 1.042, 13.219], [-4.922, 5.396, 13.393], [-3.407, 3.092, 13.435], [1.357, 5.556, 13.694], [-2.141, 9.383, 13.54], [-6.647, 7.352, 13.789], [-7.847, 4.926, 15.041], [-3.504, 10.365, 15.291], [2.278, 7.655, 15.457], [-3.08, 7.393, 15.517], [-2.834, 4.662, 15.742], [-0.31, 6.07, 15.601], [-5.223, 3.093, 15.407], [-5.731, 9.001, 15.893], [-2.422, 1.916, 15.626], [0.145, 3.394, 15.891], [-0.689, 8.76, 15.872], [-5.576, 6.24, 15.879], [1.039, 5.247, 18.153], [-1.006, 1.171, 17.751], [-1.743, 6.708, 17.936], [-3.868, 2.508, 17.9], [-4.557, 8.02, 18.176], [-6.646, 3.898, 17.495], [-1.428, 3.926, 18.006], [0.762, 8.003, 17.964], [-4.241, 5.227, 17.992], [-2.214, 9.472, 17.952], [-6.992, 6.55, 18.112], [-4.807, 11.006, 17.899], [-0.132, 3.019, 20.367], [1.983, 7.168, 20.454], [-2.901, 4.422, 20.336], [-0.751, 8.712, 20.156], [-5.606, 5.875, 20.461], [-3.608, 9.969, 20.447], [-2.523, 1.632, 20.256], [-0.454, 5.887, 20.379], [-5.37, 3.086, 20.243], [-3.165, 7.231, 20.393], [-8.108, 4.377, 20.282], [-5.994, 8.624, 20.437]]}}, {"contact_face": "(210)", "contact_strains_percent": [4.8, -6.3], "area_angstrom2": 69.7, "formula": "Hf24In32P36Rh25", "electron_barrier_eV": 0.27, "hole_barrier_eV": 1.07, "interface_energy_J_per_m2": 0.11, "rough_electron_barriers_at_the_semiconductors_upper_and_lower_faces_from_the_field_in_its_middle_eV": [0.01, 0.53], "k_mesh": [4, 4, 1], "largest_force_eV_per_angstrom": 0.089, "relaxation_settled": true, "thickest_mixed_layer_angstrom": 0.7, "contact_atoms": 49, "contact_atoms_over_3.6_angstrom_from_the_semiconductors": 25, "structure_from_the_learned_potential": {"lattice_angstrom": [[-8.349, 0.0, 0.0], [-4.174, -8.349, 0.0], [-0.793, -2.935, 36.562]], "species": ["Rh", "Rh", "Rh", "Hf", "Hf", "Hf", "Rh", "Rh", "Rh", "P", "Hf", "Hf", "P", "Rh", "P", "P", "In", "In", "In", "In", "P", "P", "P", "P", "In", "In", "In", "In", "P", "P", "P", "P", "In", "In", "In", "In", "P", "P", "P", "P", "In", "In", "In", "In", "P", "P", "P", "P", "In", "In", "In", "In", "P", "P", "P", "P", "In", "In", "In", "In", "P", "P", "P", "P", "In", "In", "In", "In", "P", "P", "P", "P", "In", "In", "In", "In", "P", "P", "Hf", "P", "P", "Rh", "Rh", "Rh", "Hf", "Hf", "Hf", "Rh", "Rh", "Rh", "Hf", "Hf", "Hf", "Rh", "Rh", "Rh", "Hf", "Hf", "Hf", "Rh", "Rh", "Rh", "Hf", "Hf", "Hf", "Rh", "Rh", "Rh", "Hf", "Hf", "Hf", "Rh", "Rh", "Rh", "Hf", "Hf", "Hf"], "cartesian_positions_angstrom": [[-7.861, -3.484, -15.209], [-0.968, -0.766, -15.299], [-6.456, -6.24, -15.249], [-3.445, -0.133, -14.283], [-9.13, -5.804, -14.09], [-2.162, -2.933, -14.057], [-10.195, -8.059, -13.172], [-3.257, -5.598, -13.157], [-6.295, -2.519, -13.082], [-8.297, -3.65, -12.834], [-6.243, -5.476, -12.779], [-8.474, -0.844, -12.833], [-4.286, -3.574, -12.75], [-3.768, -1.368, -12.172], [-8.119, -7.265, -11.867], [-4.384, -6.949, -11.595], [-6.735, -1.879, -10.456], [-1.693, -1.976, -10.466], [-10.35, -6.332, -10.515], [-6.354, -6.419, -9.894], [-10.382, -4.164, -9.072], [-6.305, -4.057, -8.959], [-6.25, 0.037, -8.826], [-2.093, -0.182, -8.613], [0.056, 0.029, -7.288], [-4.237, -0.036, -7.278], [-8.385, -4.168, -7.434], [-4.134, -4.154, -7.529], [-4.166, -6.186, -5.92], [-8.354, -6.236, -5.906], [-8.342, -2.112, -5.897], [-4.18, -2.158, -5.9], [-6.262, -2.087, -4.428], [-2.087, -2.087, -4.428], [-6.262, -6.262, -4.428], [-10.436, -6.262, -4.428], [-10.436, -8.349, -2.952], [-6.262, -8.349, -2.952], [-6.262, -4.174, -2.952], [-2.087, -4.174, -2.952], [-4.174, -4.174, -1.476], [-8.349, -4.174, -1.476], [0.0, 0.0, -1.476], [-4.174, 0.0, -1.476], [-4.174, -2.087, 0.0], [-8.349, -2.087, 0.0], [-4.174, -6.262, 0.0], [-8.349, -6.262, 0.0], [-10.436, -6.262, 1.476], [-6.262, -6.262, 1.476], [-6.262, -2.087, 1.476], [-2.087, -2.087, 1.476], [-2.087, -4.174, 2.952], [-6.262, -4.174, 2.952], [-10.436, -8.349, 2.952], [-6.262, -8.349, 2.952], [-4.174, 0.0, 4.428], [0.0, 0.0, 4.428], [-4.174, -4.174, 4.428], [-8.349, -4.174, 4.428], [-8.355, -6.249, 5.928], [-4.132, -6.254, 5.93], [-4.128, -2.103, 5.907], [-8.441, -2.094, 5.92], [-2.128, -2.128, 7.506], [-6.281, -2.019, 7.224], [-10.419, -6.148, 7.445], [-6.24, -6.371, 7.344], [-6.299, -4.163, 8.609], [-10.286, -8.314, 8.725], [-2.092, -0.032, 8.959], [-2.181, -4.18, 9.21], [-8.183, -0.177, 10.133], [-8.119, -3.99, 10.318], [-4.606, -3.696, 10.388], [-4.201, -0.223, 10.488], [-7.038, -1.978, 11.727], [-8.401, -6.173, 11.956], [-10.591, -4.688, 12.045], [-4.107, -6.947, 12.17], [-2.356, -2.113, 12.563], [-4.77, -1.936, 12.433], [-10.292, -7.625, 12.538], [-4.885, -4.836, 12.832], [-7.361, -3.897, 13.456], [-6.399, -6.986, 13.424], [-8.567, -0.971, 13.517], [-9.905, -3.543, 14.467], [-8.734, -6.19, 14.439], [-2.947, -0.901, 14.582], [-3.239, -6.122, 14.725], [-5.699, -0.411, 14.783], [-4.36, -3.202, 14.813], [-5.997, -5.306, 15.585], [-7.325, -2.459, 15.793], [-4.61, -8.084, 15.9], [-8.67, -4.726, 16.56], [-1.648, -1.946, 16.623], [-7.3, -7.468, 16.573], [-3.188, -4.276, 16.998], [-4.578, -1.451, 17.056], [-10.17, -6.998, 16.901], [-5.873, -3.654, 17.894], [-7.188, -0.784, 18.016], [-4.471, -6.412, 17.96], [-8.463, -3.042, 18.82], [-1.496, -0.257, 18.863], [-7.064, -5.838, 18.902], [-3.044, -2.539, 19.235], [-8.587, -8.081, 19.329], [-10.023, -5.404, 19.274], [-5.755, -1.959, 20.085], [-11.399, -7.539, 20.357], [-4.397, -4.75, 20.11], [-8.654, -1.424, 21.176], [-5.762, -6.881, 21.174], [-7.191, -4.107, 21.129]]}, "structure_relaxed_in_r2scan": {"lattice_angstrom": [[-8.349, 0.0, 0.0], [-4.174, -8.349, 0.0], [-0.795, -3.008, 36.604]], "species": ["Rh", "Rh", "Rh", "Hf", "Hf", "Hf", "Rh", "Rh", "Rh", "P", "Hf", "Hf", "P", "Rh", "P", "P", "In", "In", "In", "In", "P", "P", "P", "P", "In", "In", "In", "In", "P", "P", "P", "P", "In", "In", "In", "In", "P", "P", "P", "P", "In", "In", "In", "In", "P", "P", "P", "P", "In", "In", "In", "In", "P", "P", "P", "P", "In", "In", "In", "In", "P", "P", "P", "P", "In", "In", "In", "In", "P", "P", "P", "P", "In", "In", "In", "In", "P", "P", "Hf", "P", "P", "Rh", "Rh", "Rh", "Hf", "Hf", "Hf", "Rh", "Rh", "Rh", "Hf", "Hf", "Hf", "Rh", "Rh", "Rh", "Hf", "Hf", "Hf", "Rh", "Rh", "Rh", "Hf", "Hf", "Hf", "Rh", "Rh", "Rh", "Hf", "Hf", "Hf", "Rh", "Rh", "Rh", "Hf", "Hf", "Hf"], "cartesian_positions_angstrom": [[-7.784, -3.388, -15.239], [-0.879, -0.655, -15.317], [-6.407, -6.155, -15.268], [-3.377, -0.085, -14.294], [-9.138, -5.799, -14.121], [-2.118, -2.929, -14.168], [-10.124, -8.04, -13.088], [-3.233, -5.587, -13.013], [-6.251, -2.476, -13.062], [-8.247, -3.631, -12.905], [-6.226, -5.439, -12.794], [-8.495, -0.894, -12.815], [-4.223, -3.54, -12.861], [-3.704, -1.377, -12.197], [-8.101, -7.245, -11.893], [-4.434, -6.997, -11.587], [-6.798, -1.939, -10.45], [-1.661, -1.988, -10.456], [-10.364, -6.361, -10.51], [-6.376, -6.43, -9.906], [-10.394, -4.182, -9.063], [-6.31, -4.076, -8.943], [-6.253, 0.006, -8.84], [-2.116, -0.182, -8.613], [0.048, 0.026, -7.308], [-4.248, -0.053, -7.281], [-8.391, -4.185, -7.428], [-4.141, -4.165, -7.526], [-4.169, -6.198, -5.914], [-8.358, -6.252, -5.898], [-8.345, -2.113, -5.897], [-4.182, -2.168, -5.89], [-6.262, -2.087, -4.428], [-2.087, -2.087, -4.428], [-6.262, -6.262, -4.428], [-10.436, -6.262, -4.428], [-10.436, -8.349, -2.952], [-6.262, -8.349, -2.952], [-6.262, -4.174, -2.952], [-2.087, -4.174, -2.952], [-4.174, -4.174, -1.476], [-8.349, -4.174, -1.476], [0.0, 0.0, -1.476], [-4.174, 0.0, -1.476], [-4.174, -2.087, 0.0], [-8.349, -2.087, 0.0], [-4.174, -6.262, 0.0], [-8.349, -6.262, 0.0], [-10.436, -6.262, 1.476], [-6.262, -6.262, 1.476], [-6.262, -2.087, 1.476], [-2.087, -2.087, 1.476], [-2.087, -4.174, 2.952], [-6.262, -4.174, 2.952], [-10.436, -8.349, 2.952], [-6.262, -8.349, 2.952], [-4.174, 0.0, 4.428], [0.0, 0.0, 4.428], [-4.174, -4.174, 4.428], [-8.349, -4.174, 4.428], [-8.364, -6.248, 5.915], [-4.148, -6.255, 5.915], [-4.128, -2.103, 5.907], [-8.446, -2.095, 5.913], [-2.122, -2.132, 7.518], [-6.289, -2.035, 7.231], [-10.431, -6.155, 7.436], [-6.254, -6.349, 7.344], [-6.322, -4.161, 8.662], [-10.315, -8.32, 8.707], [-2.11, -0.012, 8.944], [-2.147, -4.199, 9.179], [-8.216, -0.157, 10.144], [-8.127, -3.936, 10.41], [-4.548, -3.738, 10.378], [-4.219, -0.284, 10.446], [-6.973, -1.802, 11.823], [-8.474, -6.288, 11.985], [-10.554, -4.747, 12.082], [-4.081, -6.958, 12.252], [-2.332, -2.119, 12.542], [-4.708, -2.01, 12.409], [-10.316, -7.844, 12.474], [-4.878, -4.848, 12.844], [-7.338, -3.841, 13.434], [-6.428, -6.96, 13.44], [-8.619, -0.959, 13.583], [-9.914, -3.506, 14.455], [-8.847, -6.232, 14.412], [-2.949, -0.898, 14.569], [-3.264, -6.143, 14.78], [-5.709, -0.43, 14.787], [-4.35, -3.215, 14.823], [-6.049, -5.308, 15.599], [-7.35, -2.467, 15.788], [-4.623, -8.095, 15.937], [-8.688, -4.723, 16.534], [-1.684, -1.957, 16.657], [-7.316, -7.478, 16.586], [-3.229, -4.26, 17.022], [-4.601, -1.448, 17.045], [-10.192, -6.994, 16.97], [-5.861, -3.638, 17.911], [-7.202, -0.822, 18.006], [-4.458, -6.407, 17.994], [-8.428, -3.035, 18.836], [-1.458, -0.262, 18.874], [-7.017, -5.823, 18.889], [-3.015, -2.511, 19.28], [-8.547, -8.059, 19.336], [-9.931, -5.317, 19.272], [-5.696, -1.934, 20.06], [-11.268, -7.482, 20.151], [-4.328, -4.702, 20.099], [-8.629, -1.34, 21.266], [-5.724, -6.829, 21.19], [-7.15, -4.03, 21.202]]}}, {"contact_face": "(100)", "contact_strains_percent": [-4.4, -4.4], "area_angstrom2": 87.1, "formula": "Hf42In41P47Rh37", "electron_barrier_eV": 0.32, "hole_barrier_eV": 1.02, "interface_energy_J_per_m2": 0.15, "k_mesh": [4, 4, 1], "largest_force_eV_per_angstrom": 0.113, "relaxation_settled": true, "thickest_mixed_layer_angstrom": 0.9, "contact_atoms": 79, "contact_atoms_over_3.6_angstrom_from_the_semiconductors": 52, "structure_from_the_learned_potential": {"lattice_angstrom": [[4.174, 8.349, 0.0], [-8.349, 4.174, 0.0], [0.175, -0.982, 41.1]], "species": ["Rh", "Rh", "Rh", "Rh", "Rh", "Rh", "Rh", "Rh", "Rh", "Hf", "Hf", "Hf", "Hf", "Hf", "Hf", "Hf", "Hf", "P", "P", "P", "Rh", "P", "P", "P", "In", "In", "In", "In", "In", "P", "P", "P", "P", "P", "In", "In", "In", "In", "In", "P", "P", "P", "P", "P", "In", "In", "In", "In", "In", "P", "P", "P", "P", "P", "In", "In", "In", "In", "In", "P", "P", "P", "P", "P", "In", "In", "In", "In", "In", "P", "P", "P", "P", "P", "In", "In", "In", "In", "In", "P", "P", "P", "P", "P", "In", "In", "In", "In", "In", "P", "P", "P", "P", "P", "In", "In", "In", "In", "In", "P", "P", "P", "P", "P", "Hf", "P", "Hf", "Hf", "Hf", "Hf", "Hf", "Hf", "In", "Rh", "Rh", "Rh", "Rh", "Rh", "Rh", "Rh", "Rh", "Rh", "Hf", "Hf", "Hf", "Hf", "Hf", "Hf", "Hf", "Hf", "Hf", "Rh", "Rh", "Rh", "Rh", "Rh", "Rh", "Rh", "Rh", "Rh", "Hf", "Hf", "Hf", "Hf", "Hf", "Hf", "Hf", "Hf", "Hf", "Rh", "Rh", "Rh", "Rh", "Rh", "Rh", "Rh", "Rh", "Rh", "Hf", "Hf", "Hf", "Hf", "Hf", "Hf", "Hf", "Hf", "Hf"], "cartesian_positions_angstrom": [[-0.876, 3.418, -15.612], [0.568, 6.338, -15.59], [1.914, 9.067, -15.622], [-6.469, 6.268, -15.517], [-5.055, 9.122, -15.503], [-3.693, 11.904, -15.366], [-0.862, 10.513, -15.306], [-3.651, 4.909, -15.411], [-2.266, 7.692, -15.354], [-2.997, 9.779, -13.621], [-0.933, 5.245, -13.679], [-0.143, 8.286, -13.642], [-5.766, 4.319, -13.549], [-2.818, 2.812, -13.565], [-4.975, 7.296, -13.467], [2.281, 6.242, -13.257], [0.199, 2.135, -13.277], [2.337, 8.835, -13.331], [-4.004, 12.071, -12.838], [-3.449, 5.216, -12.94], [-2.439, 7.237, -12.47], [-0.795, 10.46, -12.384], [0.056, 6.56, -11.697], [-4.365, 8.989, -11.584], [-6.662, 6.31, -10.653], [-1.402, 2.265, -10.645], [-2.277, 10.26, -10.267], [-2.055, 6.256, -10.056], [2.127, 6.204, -10.078], [-6.324, 4.204, -9.061], [2.175, 8.516, -8.993], [-2.093, 4.059, -8.876], [-6.327, 8.192, -8.802], [-2.051, 8.342, -8.638], [0.154, 8.403, -7.372], [-4.261, 4.144, -7.486], [-4.241, 8.32, -7.304], [0.019, 0.028, -7.432], [-0.04, 4.16, -7.318], [-4.17, 2.126, -5.913], [-4.183, 6.192, -5.921], [-4.182, 10.466, -5.924], [-0.002, 2.062, -5.886], [0.017, 6.29, -5.917], [2.087, 6.262, -4.428], [-2.087, 2.087, -4.428], [-2.087, 6.262, -4.428], [-2.087, 10.436, -4.428], [-6.262, 6.262, -4.428], [2.087, 8.349, -2.952], [-2.087, 4.174, -2.952], [-2.087, 8.349, -2.952], [-6.262, 4.174, -2.952], [2.087, 4.174, -2.952], [-4.174, 8.349, -1.476], [0.0, 0.0, -1.476], [0.0, 4.174, -1.476], [0.0, 8.349, -1.476], [-4.174, 4.174, -1.476], [-4.174, 10.436, 0.0], [0.0, 2.087, 0.0], [0.0, 6.262, 0.0], [-4.174, 2.087, 0.0], [-4.174, 6.262, 0.0], [-2.087, 6.262, 1.476], [-2.087, 10.436, 1.476], [-6.262, 6.262, 1.476], [2.087, 6.262, 1.476], [-2.087, 2.087, 1.476], [-2.087, 8.349, 2.952], [-6.262, 4.174, 2.952], [2.087, 4.174, 2.952], [2.087, 8.349, 2.952], [-2.087, 4.174, 2.952], [0.0, 4.174, 4.428], [0.0, 8.349, 4.428], [-4.174, 4.174, 4.428], [-4.174, 8.349, 4.428], [0.0, 0.0, 4.428], [0.016, 6.267, 5.934], [-4.215, 2.082, 5.94], [-4.17, 6.244, 5.884], [-4.121, 10.443, 5.901], [-0.041, 2.095, 5.916], [-6.27, 6.204, 7.322], [2.154, 6.308, 7.347], [-2.134, 2.134, 7.396], [-2.105, 6.238, 7.37], [-2.103, 10.384, 7.472], [-6.112, 8.338, 8.717], [-6.296, 4.165, 8.898], [2.194, 8.399, 8.881], [-2.209, 8.261, 8.937], [-2.226, 4.195, 8.956], [0.077, 4.197, 10.001], [0.023, 8.162, 10.14], [-4.36, 4.943, 10.412], [0.05, 0.316, 10.484], [-4.322, 8.003, 10.577], [0.85, 6.072, 11.593], [0.997, 2.631, 11.919], [-0.639, 9.546, 12.162], [-3.704, 11.094, 12.558], [-3.164, 4.272, 12.984], [-5.001, 6.405, 13.076], [-2.307, 6.337, 13.107], [-0.597, 4.242, 13.288], [-2.891, 8.775, 13.352], [2.57, 5.663, 13.456], [-5.495, 3.295, 13.493], [-0.044, 7.405, 13.557], [0.146, 0.875, 13.542], [-2.611, 1.696, 13.578], [-3.547, 10.899, 15.116], [2.092, 7.968, 15.304], [-4.864, 8.102, 15.341], [-3.438, 3.926, 15.38], [-0.797, 9.557, 15.322], [-6.251, 5.274, 15.394], [0.675, 5.319, 15.438], [-2.102, 6.723, 15.445], [-0.673, 2.551, 15.539], [-5.597, 3.202, 16.984], [-2.807, 1.819, 16.994], [0.005, 0.383, 17.005], [-2.801, 8.852, 16.96], [0.003, 7.433, 17.014], [2.816, 6.015, 16.982], [-4.186, 6.011, 16.978], [-1.388, 4.625, 17.04], [1.409, 3.217, 17.017], [-6.26, 5.3, 18.693], [-3.492, 3.916, 18.652], [-0.706, 2.515, 18.71], [-3.473, 10.874, 18.865], [-0.701, 9.491, 18.797], [2.09, 8.102, 18.732], [-4.859, 8.093, 18.709], [-2.102, 6.724, 18.649], [0.702, 5.319, 18.689], [-5.531, 3.267, 20.496], [-2.772, 1.861, 20.5], [-0.006, 0.475, 20.486], [-2.797, 8.746, 20.487], [-0.01, 7.375, 20.491], [2.748, 5.992, 20.484], [-4.164, 6.002, 20.503], [-1.408, 4.626, 20.507], [1.393, 3.226, 20.496], [-6.232, 5.305, 22.298], [-3.491, 3.94, 22.352], [-0.714, 2.541, 22.29], [-3.469, 10.869, 22.124], [-0.719, 9.49, 22.154], [2.062, 8.102, 22.275], [-4.845, 8.078, 22.301], [-2.109, 6.7, 22.326], [0.678, 5.319, 22.299], [-5.597, 3.194, 24.029], [-2.837, 1.839, 23.984], [0.018, 0.407, 23.914], [-2.767, 8.834, 24.031], [-0.047, 7.43, 23.983], [2.827, 6.016, 23.926], [-4.165, 6.014, 24.068], [-1.398, 4.62, 24.026], [1.398, 3.221, 23.966]]}, "structure_relaxed_in_r2scan": {"lattice_angstrom": [[4.174, 8.349, 0.0], [-8.349, 4.174, 0.0], [0.169, -0.976, 41.143]], "species": ["Rh", "Rh", "Rh", "Rh", "Rh", "Rh", "Rh", "Rh", "Rh", "Hf", "Hf", "Hf", "Hf", "Hf", "Hf", "Hf", "Hf", "P", "P", "P", "Rh", "P", "P", "P", "In", "In", "In", "In", "In", "P", "P", "P", "P", "P", "In", "In", "In", "In", "In", "P", "P", "P", "P", "P", "In", "In", "In", "In", "In", "P", "P", "P", "P", "P", "In", "In", "In", "In", "In", "P", "P", "P", "P", "P", "In", "In", "In", "In", "In", "P", "P", "P", "P", "P", "In", "In", "In", "In", "In", "P", "P", "P", "P", "P", "In", "In", "In", "In", "In", "P", "P", "P", "P", "P", "In", "In", "In", "In", "In", "P", "P", "P", "P", "P", "Hf", "P", "Hf", "Hf", "Hf", "Hf", "Hf", "Hf", "In", "Rh", "Rh", "Rh", "Rh", "Rh", "Rh", "Rh", "Rh", "Rh", "Hf", "Hf", "Hf", "Hf", "Hf", "Hf", "Hf", "Hf", "Hf", "Rh", "Rh", "Rh", "Rh", "Rh", "Rh", "Rh", "Rh", "Rh", "Hf", "Hf", "Hf", "Hf", "Hf", "Hf", "Hf", "Hf", "Hf", "Rh", "Rh", "Rh", "Rh", "Rh", "Rh", "Rh", "Rh", "Rh", "Hf", "Hf", "Hf", "Hf", "Hf", "Hf", "Hf", "Hf", "Hf"], "cartesian_positions_angstrom": [[-0.889, 3.405, -15.568], [0.6, 6.353, -15.563], [1.94, 9.062, -15.685], [-6.451, 6.258, -15.501], [-5.026, 9.139, -15.502], [-3.66, 11.891, -15.486], [-0.83, 10.55, -15.256], [-3.587, 4.954, -15.421], [-2.236, 7.697, -15.36], [-2.975, 9.773, -13.602], [-0.905, 5.249, -13.666], [-0.132, 8.296, -13.606], [-5.739, 4.283, -13.527], [-2.842, 2.812, -13.543], [-5.012, 7.303, -13.446], [2.262, 6.182, -13.236], [0.206, 2.145, -13.217], [2.315, 8.844, -13.396], [-4.006, 12.057, -13.011], [-3.454, 5.219, -12.969], [-2.47, 7.218, -12.482], [-0.782, 10.426, -12.296], [0.059, 6.584, -11.666], [-4.373, 9.034, -11.561], [-6.645, 6.369, -10.664], [-1.409, 2.291, -10.65], [-2.314, 10.29, -10.224], [-2.06, 6.237, -10.073], [2.116, 6.214, -10.059], [-6.322, 4.23, -9.048], [2.162, 8.526, -9.0], [-2.086, 4.058, -8.859], [-6.328, 8.207, -8.785], [-2.07, 8.33, -8.654], [0.146, 8.396, -7.385], [-4.262, 4.133, -7.483], [-4.242, 8.316, -7.295], [0.012, 0.031, -7.441], [-0.037, 4.166, -7.308], [-4.173, 2.115, -5.907], [-4.183, 6.187, -5.913], [-4.182, 10.468, -5.919], [-0.004, 2.061, -5.88], [0.013, 6.294, -5.907], [2.087, 6.262, -4.428], [-2.087, 2.087, -4.428], [-2.087, 6.262, -4.428], [-2.087, 10.436, -4.428], [-6.262, 6.262, -4.428], [2.087, 8.349, -2.952], [-2.087, 4.174, -2.952], [-2.087, 8.349, -2.952], [-6.262, 4.174, -2.952], [2.087, 4.174, -2.952], [-4.174, 8.349, -1.476], [0.0, 0.0, -1.476], [0.0, 4.174, -1.476], [0.0, 8.349, -1.476], [-4.174, 4.174, -1.476], [-4.174, 10.436, 0.0], [0.0, 2.087, 0.0], [0.0, 6.262, 0.0], [-4.174, 2.087, 0.0], [-4.174, 6.262, 0.0], [-2.087, 6.262, 1.476], [-2.087, 10.436, 1.476], [-6.262, 6.262, 1.476], [2.087, 6.262, 1.476], [-2.087, 2.087, 1.476], [-2.087, 8.349, 2.952], [-6.262, 4.174, 2.952], [2.087, 4.174, 2.952], [2.087, 8.349, 2.952], [-2.087, 4.174, 2.952], [0.0, 4.174, 4.428], [0.0, 8.349, 4.428], [-4.174, 4.174, 4.428], [-4.174, 8.349, 4.428], [0.0, 0.0, 4.428], [-0.005, 6.254, 5.917], [-4.229, 2.086, 5.918], [-4.17, 6.236, 5.887], [-4.131, 10.438, 5.889], [-0.043, 2.095, 5.901], [-6.277, 6.162, 7.324], [2.133, 6.245, 7.33], [-2.149, 2.115, 7.374], [-2.101, 6.197, 7.392], [-2.109, 10.407, 7.469], [-6.096, 8.286, 8.723], [-6.385, 4.161, 8.932], [2.155, 8.35, 8.797], [-2.219, 8.261, 8.898], [-2.219, 4.143, 8.982], [0.109, 4.122, 10.035], [0.01, 8.202, 10.086], [-4.395, 4.906, 10.384], [-0.121, 0.441, 10.524], [-4.256, 8.005, 10.58], [0.794, 6.12, 11.493], [1.239, 3.066, 12.217], [-0.63, 9.619, 12.108], [-3.781, 11.078, 12.723], [-3.174, 4.309, 12.985], [-4.885, 6.376, 13.09], [-2.275, 6.403, 13.151], [-0.62, 4.348, 13.338], [-2.852, 8.81, 13.388], [2.475, 5.483, 13.341], [-5.533, 3.3, 13.468], [-0.026, 7.447, 13.484], [0.247, 0.983, 13.435], [-2.587, 1.718, 13.482], [-3.562, 10.936, 15.216], [2.091, 8.045, 15.238], [-4.848, 8.121, 15.349], [-3.438, 3.928, 15.388], [-0.763, 9.554, 15.204], [-6.253, 5.269, 15.383], [0.676, 5.403, 15.432], [-2.071, 6.741, 15.495], [-0.723, 2.538, 15.464], [-5.586, 3.181, 16.963], [-2.807, 1.787, 16.973], [-0.015, 0.404, 17.008], [-2.768, 8.87, 16.949], [0.036, 7.485, 17.02], [2.814, 6.064, 16.968], [-4.176, 6.015, 16.945], [-1.382, 4.625, 17.012], [1.403, 3.235, 16.902], [-6.259, 5.316, 18.609], [-3.484, 3.91, 18.615], [-0.691, 2.52, 18.665], [-3.466, 10.889, 18.894], [-0.692, 9.492, 18.918], [2.101, 8.112, 18.928], [-4.864, 8.115, 18.594], [-2.097, 6.72, 18.626], [0.72, 5.326, 18.603], [-5.515, 3.302, 20.525], [-2.744, 1.904, 20.515], [0.062, 0.514, 20.519], [-2.82, 8.727, 20.512], [-0.022, 7.328, 20.52], [2.77, 5.944, 20.514], [-4.181, 6.021, 20.502], [-1.391, 4.63, 20.512], [1.414, 3.251, 20.502], [-6.201, 5.326, 22.414], [-3.467, 3.961, 22.408], [-0.697, 2.564, 22.38], [-3.44, 10.885, 22.213], [-0.698, 9.492, 22.117], [2.091, 8.109, 22.238], [-4.83, 8.07, 22.43], [-2.093, 6.691, 22.375], [0.684, 5.32, 22.402], [-5.55, 3.2, 24.088], [-2.836, 1.844, 24.024], [0.023, 0.432, 23.944], [-2.731, 8.825, 24.092], [-0.036, 7.454, 24.026], [2.82, 6.02, 23.941], [-4.152, 6.024, 24.144], [-1.372, 4.631, 24.097], [1.404, 3.232, 24.108]]}}], "notes_on_the_results": {"notes": ["in cells 1, 2, 3 and 4 the two interfaces together are rich in the semiconductor's anions, as the search could choose among a face's endings and add atoms; a real contact with fewer to draw on could have another barrier", "at electron barriers under 0.09 eV the Fermi level is inside r²SCAN's own conduction band, whose electrons may hold the barrier up", "in 2 of its 4 cells the two crystals have mixed, so the interface isn't abrupt: the barrier there is that of the mixed layer found, and not of the contact's own crystal and face, and the interface energy includes the heat of that reaction, as far as this thin cell and short search let it go", "the search could add or remove atoms at the chemical potentials given, as if from a reservoir, and the interface energy includes what that gained; had the two crystals been their only source, with pure elements left over, the same cells would give 0.58 J/m², or less if those elements reacted in turn"]}, "run_times": ["structure search with the learned potential PET-MAD, 4 runs (117 to 167 atoms): 438 to 834 s each on 16 vCPUs (AMD EPYC, Intel Xeon).", "r²SCAN relaxation in our DFT code, 4 runs (117 to 167 atoms): 243 to 610 s each on 16 vCPUs (AMD EPYC, Intel Xeon).", "r²SCAN single point in our DFT code (155 atoms): 511 s on 60 vCPUs (AMD EPYC).", "r²SCAN single point in our DFT code, 2 runs (155 to 167 atoms): 191 to 264 s each on 60 vCPUs (AMD EPYC).", "r²SCAN single point in our DFT code (117 atoms): 185 s on 16 vCPUs (AMD EPYC)."]}